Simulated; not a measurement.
{"reaction": "V(NEtMe)4 + H2O → V(NEtMe)3(OH) + HNEtMe", "what": "Exchange of NEtMe in tetrakis(ethylmethylamido)vanadium with H2O, in the gas", "ligands": {"NEtMe": "ethylmethylamido", "OH": "hydroxo"}, "about": "Each species is calculated as one uncharged molecule in vacuum, in its lowest form found, whatever its form in a real solid, liquid or vapour. Molecules are chosen to fill series, and some have never been made.", "series": ["Exchange of NEtMe in M(NEtMe)4 with H2O, in the gas", "Exchange of X in VX4 with H2O, in the gas", "Exchange of NEtMe in V(NEtMe)4 with a co-reactant, in the gas"], "method": {"program": "The DFT code, in Gaussian basis sets, with all electrons and scalar relativity (X2C).", "structures": "Shapes, conformers and spins were searched with the learned potential OrbMol-v2. The lowest few of each spin were then relaxed in PBE0-D3(BJ), which also gave the harmonic vibrations. That used x2c-TZVPPall on C and H, and the energies' basis on other atoms.", "energies": "Single points on those structures, each with a search for lower electronic states, in x2c-TZVPPall (quadruple zeta from K on) with added diffuse functions, and with no counterpoise correction. Open shells are unrestricted, and so is a singlet where that lowers it. Each species has the spin that is lowest in ωB97M-V, which is the main method. ωB97M(2) is a double hybrid. Its second-order term can fail badly for a partly filled d shell, above all in the first row.", "thermal_terms": "An ideal gas at 1 bar, of rigid rotors with PBE0-D3(BJ)'s unscaled harmonic vibrations. The entropy of modes under about 100 cm⁻¹ is damped by Grimme's formula. Only one conformer counts, so entropies and free energies of floppy molecules are rough. All the methods share these terms, and the spin–orbit shift.", "charges_and_bond_orders": "Intrinsic charges and spin populations come from the DFT code's own form of intrinsic atomic orbitals, and bond orders are Wiberg–Mayer indices in similar orbitals.", "spin_orbit_coupling": "Only degenerate radicals' first-order lowering is counted, from their PBE0 orbitals, or for a free atom from the DFT code's built-in PBE atom."}, "check_against_measurements": "This reaction counts as unchecked, as the check had too few cases like it. On 30 measured exchange enthalpies (nearly all the mean, per ligand, of replacing all of a centre's halides, methyls or hydrides with HF or water), ωB97M-V is off by a mean of 5 kJ/mol (11%), and passes the marks that were set beforehand.", "check_of_the_search": "Of 139 random reactions that were searched again, with 2.5 times the effort and other random starts, 0 of 263 species and 2 of 32 saddles came out over 4 kJ/mol lower. The largest fall in a barrier was 41 kJ/mol (13%). The reaction enthalpies moved by a mean of 0.1 kJ/mol (0.04%). That leaves out 1 whose repeat hadn't ended.", "products_less_reactants": {"enthalpy_at_298_K_kJ_per_mol": {"ωB97M-V": -31.1, "PBE0-D3(BJ)": -27.7, "r²SCAN-D4": -32.5, "ωB97M(2)": -25.7}, "agreement": "The 4 values agree on its sign. They span 7 kJ/mol, or 22% of ωB97M-V's.", "its_parts_kJ_per_mol": {"ωB97M-V electronic energy": -33.9, "spin–orbit shift": 0.0, "PBE0-D3(BJ) zero-point energy": 7.3, "heating to 298 K": -4.5}, "PBE0-D3(BJ)_entropy_at_298_K_J_per_mol_K": 38, "ωB97M-V_Gibbs_energy_at_1_bar_kJ_per_mol": {"298 K": -43, "500 K": -52, "700 K": -62}, "D3(BJ)_dispersion's_part_of_PBE0's_value_kJ_per_mol": 19.4}, "barrier": {"path": "One step, in the reactant's spin, in which one molecule of the co-reactant binds to the centre, and passes a hydrogen to the leaving ligand's donor atom. No other mechanism was searched, and one may be faster. Any complex of the two reactants isn't calculated here. Where a Lewis acid meets a base such as NH3 or H2O, the barrier from their complex can be higher by 100 kJ/mol or more.", "search": "It's the lowest found in 48 tries with the learned potential OrbMol-v2, refined in PBE0-D3(BJ). Only the potential's own saddle, which lies close by, was followed downhill to both sides.", "check_against_measurements": "This kind of step is unchecked, as the check had no such case. A check on 9 measured activation energies (of β-hydride elimination from alkyls of B, Al and Ga, and of the decay of SiH4, Si2H6 and GeH4) missed its marks, as only 5 gave a saddle in PBE0. With ωB97M-V added for such saddles, 9 of the same cases give one, and ωB97M-V is off by a mean of 10 kJ/mol (6.3%), and most on Si2H6, whose saddle lies under its products. Its changes between like molecules are 83% off, and too few are clear for a verdict.", "from_the_separate_reactants_to_the_saddle_without_tunnelling": {"enthalpy_at_298_K_kJ_per_mol": {"ωB97M-V": 11.6, "PBE0-D3(BJ)": 12.0, "r²SCAN-D4": 0.5, "ωB97M(2)": 6.7}, "agreement": "The 4 values leave its sign open, as at least one is within 4 kJ/mol of zero. They span 12 kJ/mol, or 99% of ωB97M-V's.", "its_parts_kJ_per_mol": {"ωB97M-V electronic energy": 15.4, "spin–orbit shift": 0.0, "PBE0-D3(BJ) zero-point energy": 4.6, "heating to 298 K": -8.5}, "PBE0-D3(BJ)_entropy_at_298_K_J_per_mol_K": -189, "ωB97M-V_Gibbs_energy_at_1_bar_kJ_per_mol": {"298 K": 68, "500 K": 104, "700 K": 139}, "D3(BJ)_dispersion's_part_of_PBE0's_value_kJ_per_mol": -20.7}, "saddle_in_PBE0-D3(BJ)": {"imaginary_wavenumber_cm⁻¹": 656, "breaking": [{"bond": "O–H", "length_Å": 1.135, "order": 0.47}, {"bond": "V–N", "length_Å": 2.063, "order": 0.54}], "forming": [{"bond": "N–H", "length_Å": 1.348, "order": 0.38}, {"bond": "V–O", "length_Å": 2.238, "order": 0.24}], "moving_hydrogen's_intrinsic_charge_e": 0.33, "centre's_intrinsic_charge_e": 1.31, "atoms_Å": "V 0.000 0.000 0.000; C 0.067 -1.232 -3.924; C 0.557 -0.242 -2.875; N 0.673 -0.800 -1.542; C 1.656 -1.855 -1.468; H -0.889 -1.670 -3.634; H 0.777 -2.045 -4.083; H -0.070 -0.723 -4.880; H 1.532 0.152 -3.199; H -0.127 0.606 -2.828; H 1.339 -2.754 -2.011; H 2.617 -1.539 -1.898; H 1.828 -2.145 -0.431; C -1.979 -1.290 2.956; C -0.543 -1.510 2.508; N -0.362 -1.489 1.067; C -0.797 -2.734 0.469; H -2.317 -0.304 2.635; H -2.659 -2.039 2.544; H -2.053 -1.341 4.045; H 0.082 -0.742 2.957; H -0.187 -2.481 2.883; H -0.198 -3.576 0.843; H -0.701 -2.702 -0.614; H -1.846 -2.959 0.700; C 2.903 -0.276 1.842; C 2.941 0.644 0.639; N 1.644 1.204 0.316; C 1.754 2.217 -0.712; H 2.545 0.255 2.726; H 3.901 -0.661 2.056; H 2.238 -1.125 1.674; H 3.638 1.470 0.841; H 3.354 0.108 -0.228; H 0.769 2.617 -0.966; H 2.379 3.055 -0.376; H 2.198 1.824 -1.635; C -3.697 -0.454 -0.668; C -2.478 0.027 -1.441; N -1.550 0.822 -0.660; C -2.134 2.064 -0.222; H -4.320 -1.091 -1.299; H -3.387 -1.028 0.207; H -4.316 0.377 -0.324; H -2.810 0.610 -2.315; H -1.943 -0.840 -1.830; H -1.362 2.784 0.059; H -2.824 1.956 0.627; H -2.706 2.522 -1.040; O -0.163 1.244 1.854; H 0.808 1.509 1.328; H -0.786 1.969 1.861"}}, "rates": {"method": "Transition-state theory for this one path, with no tunnelling or recrossing, for a free precursor molecule in 100 Pa of the co-reactant. It's capped where the step or its reverse would outrun the collisions of hard spheres 5 Å across. Where the two bind by over about 90 kJ/mol, most of the precursor can be held as their complex, and reacts more slowly than this. It's the forward rate alone, in the high-pressure limit, so a small molecule at a reactor's pressure can be far slower, and a surface far faster. The rates aren't checked against measurements, and an error of 10 kJ/mol changes one 8-fold at 300 °C. The methods share their entropies, whose error can be tenfold too, and isn't in the spread.", "200 °C": {"log10_of_the_rate_per_s": {"ωB97M-V": -1.0, "PBE0-D3(BJ)": -1.0, "r²SCAN-D4": 0.3, "ωB97M(2)": -0.4}, "spread_across_methods_in_powers_of_ten": 1.3, "in_ωB97M-V": {"set_by": "the saddle", "ΔH_kJ_per_mol": 11, "log10_of_the_prefactor_of_exp(−ΔH/RT)_per_s": 0.3}}, "300 °C": {"log10_of_the_rate_per_s": {"ωB97M-V": -0.6, "PBE0-D3(BJ)": -0.6, "r²SCAN-D4": 0.4, "ωB97M(2)": -0.1}, "spread_across_methods_in_powers_of_ten": 1.0, "in_ωB97M-V": {"set_by": "the saddle", "ΔH_kJ_per_mol": 12, "log10_of_the_prefactor_of_exp(−ΔH/RT)_per_s": 0.5}}, "400 °C": {"log10_of_the_rate_per_s": {"ωB97M-V": -0.3, "PBE0-D3(BJ)": -0.3, "r²SCAN-D4": 0.6, "ωB97M(2)": 0.1}, "spread_across_methods_in_powers_of_ten": 0.9, "in_ωB97M-V": {"set_by": "the saddle", "ΔH_kJ_per_mol": 12, "log10_of_the_prefactor_of_exp(−ΔH/RT)_per_s": 0.7}}}, "species": [{"species": "V(NEtMe)4", "name": "tetrakis(ethylmethylamido)vanadium", "formula": "C12H32N4V", "spin": "doublet", "⟨S²⟩_in_ωB97M-V": 0.765, "starts_relaxed": {"by the learned potential": 68, "by DFT, until clearly higher": 2}, "in_PBE0-D3(BJ)": {"bonds_to_the_centre": [{"ligand": "NEtMe", "count": 4, "distances_Å": {"V–N": 1.86}, "bond_order": 0.93, "relaxed_force_constant_N_per_m": 319, "ligand's_intrinsic_charge_e": -0.32}], "angles_degrees": {"N–V–N": [109, 110]}, "centre's_charge_e": {"intrinsic": 1.28, "Bader": 1.95}, "centre's_intrinsic_spin_population": 1.17, "dipole_moment_D": 0.12, "highest_filled_level_eV": -5.67, "orbital_gap_eV": 4.99, "zero_point_energy_kJ_per_mol": 1158.8, "entropy_at_298_K_J_per_mol_K": 706, "strongest_harmonic_infrared_bands_[cm⁻¹,km/mol]": [[906, 159], [1020, 376], [1214, 150], [2965, 299], [2975, 363]], "atoms_Å": "V 0.000 0.000 0.000; C -0.388 -1.265 -3.826; C 0.358 -0.359 -2.857; N 0.512 -0.921 -1.532; C 1.471 -1.997 -1.469; H -1.387 -1.492 -3.449; H 0.137 -2.209 -3.981; H -0.492 -0.781 -4.800; H 1.347 -0.117 -3.278; H -0.180 0.588 -2.768; H 1.138 -2.884 -2.023; H 2.444 -1.698 -1.885; H 1.630 -2.302 -0.433; C -1.643 -0.590 3.354; C -0.263 -0.845 2.763; N -0.263 -1.230 1.369; C -0.847 -2.527 1.127; H -2.158 0.193 2.793; H -2.266 -1.485 3.336; H -1.559 -0.268 4.395; H 0.337 0.063 2.866; H 0.245 -1.624 3.353; H -0.329 -3.303 1.710; H -0.762 -2.789 0.072; H -1.911 -2.577 1.392; C 2.852 1.676 2.407; C 2.514 0.783 1.221; N 1.333 1.196 0.494; C 1.498 2.441 -0.217; H 3.090 2.693 2.092; H 3.718 1.284 2.944; H 2.012 1.727 3.103; H 3.381 0.748 0.542; H 2.357 -0.239 1.577; H 0.633 2.628 -0.856; H 1.593 3.298 0.461; H 2.392 2.427 -0.857; C -3.193 1.159 -2.201; C -2.668 0.336 -1.033; N -1.565 0.952 -0.326; C -1.947 2.109 0.444; H -4.002 0.629 -2.707; H -3.584 2.122 -1.871; H -2.401 1.347 -2.928; H -2.337 -0.638 -1.404; H -3.495 0.137 -0.333; H -1.113 2.443 1.063; H -2.796 1.892 1.111; H -2.242 2.953 -0.192"}}, {"species": "H2O", "name": "water", "formula": "H2O", "smiles": "O", "spin": "singlet"}, {"species": "V(NEtMe)3(OH)", "name": "tris(ethylmethylamido)(hydroxo)vanadium", "formula": "C9H25N3OV", "spin": "doublet", "⟨S²⟩_in_ωB97M-V": 0.764, "starts_relaxed": {"by the learned potential": 48, "by DFT, until clearly higher": 2}, "in_PBE0-D3(BJ)": {"bonds_to_the_centre": [{"ligand": "NEtMe", "count": 2, "distances_Å": {"V–N": 1.855}, "bond_order": 0.94, "relaxed_force_constant_N_per_m": 324, "ligand's_intrinsic_charge_e": -0.32}, {"ligand": "NEtMe", "count": 1, "distances_Å": {"V–N": 1.844}, "bond_order": 1.0, "relaxed_force_constant_N_per_m": 337, "ligand's_intrinsic_charge_e": -0.28}, {"ligand": "OH", "count": 1, "distances_Å": {"V–O": 1.81}, "bond_order": 0.86, "relaxed_force_constant_N_per_m": 335, "ligand's_intrinsic_charge_e": -0.46}], "angles_degrees": {"N–V–N": [107, 109, 110], "N–V–O": [109, 111]}, "centre's_charge_e": {"intrinsic": 1.35, "Bader": 2.0}, "centre's_intrinsic_spin_population": 1.14, "dipole_moment_D": 1.54, "highest_filled_level_eV": -5.68, "orbital_gap_eV": 4.8, "zero_point_energy_kJ_per_mol": 904.9, "entropy_at_298_K_J_per_mol_K": 624, "strongest_harmonic_infrared_bands_[cm⁻¹,km/mol]": [[658, 211], [1019, 244], [2976, 216], [2986, 241], [3125, 146]], "atoms_Å": "V 0.000 0.000 0.000; C 3.044 -1.773 -2.072; C 1.810 -0.886 -2.147; N 0.798 -1.202 -1.166; C 0.102 -2.440 -1.431; H 3.780 -1.467 -2.818; H 2.799 -2.820 -2.259; H 3.507 -1.708 -1.086; H 2.107 0.157 -2.015; H 1.380 -0.957 -3.159; H 0.756 -3.314 -1.324; H -0.723 -2.571 -0.727; H -0.316 -2.459 -2.448; C 3.480 2.077 -0.250; C 2.617 1.121 0.561; N 1.195 1.342 0.413; C 0.732 2.567 1.024; H 3.230 2.019 -1.311; H 4.537 1.828 -0.133; H 3.347 3.111 0.071; H 2.839 0.094 0.261; H 2.895 1.199 1.624; H -0.355 2.632 0.956; H 1.008 2.614 2.086; H 1.149 3.455 0.534; C -1.297 1.369 -3.255; C -1.320 1.860 -1.813; N -1.439 0.810 -0.828; C -2.737 0.178 -0.782; H -1.196 2.210 -3.944; H -0.456 0.692 -3.412; H -2.213 0.837 -3.515; H -2.153 2.567 -1.683; H -0.401 2.416 -1.612; H -3.522 0.925 -0.599; H -2.994 -0.348 -1.710; H -2.773 -0.544 0.035; O -0.578 -0.838 1.497; H -0.009 -1.445 1.972"}}, {"species": "HNEtMe", "name": "ethylmethylamine", "formula": "C3H9N", "smiles": "CCNC", "spin": "singlet"}], "run_times": ["search over shapes, conformers and spins, with the learned potential OrbMol-v2, 4 runs (3 to 49 atoms): 13 to 1,105 s each on 4 vCPUs (AMD EPYC).", "PBE0-D3(BJ) relaxations and vibrations, in the DFT code (49 atoms): 1,349 s on 32 vCPUs (AMD EPYC).", "single points in four functionals, with PBE0's charges and bond orders, in the DFT code, 2 runs (49 to 52 atoms): 541 to 567 s each on 32 vCPUs (AMD EPYC).", "PBE0-D3(BJ) relaxations and vibrations, in the DFT code, 2 runs (3 to 13 atoms): 7 to 25 s each on 4 vCPUs (AMD EPYC).", "single points in four functionals, with PBE0's charges and bond orders, in the DFT code, 2 runs (3 to 13 atoms): 13 to 39 s each on 4 vCPUs (AMD EPYC).", "PBE0-D3(BJ) relaxations and vibrations, in the DFT code (39 atoms): 1,327 s on 16 vCPUs (AMD EPYC).", "single points in four functionals, with PBE0's charges and bond orders, in the DFT code (39 atoms): 645 s on 16 vCPUs (AMD EPYC).", "search for the saddle point, with the learned potential OrbMol-v2 (52 atoms): 4,759 s on 4 vCPUs (AMD EPYC).", "PBE0-D3(BJ) saddle search and vibrations, in the DFT code (52 atoms): 1,139 s on 32 vCPUs (AMD EPYC)."]}